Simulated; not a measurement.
{"material": "amorphous Si oxynitride with 52% N", "nominal_atomic_percent": {"N": 31.9, "O": 29.45, "Si": 38.65}, "how_its_cells_were_made": "The learned potential PET-MAD-S 1.6 cooled 6 melts of about 100 atoms (starting temperature 3800 to 4500 K) at 85 to 99 K/ps, with its pressure corrected to DFT's, to 45% of their starting temperature, and then to 300 K in a few ps. VASP, in r²SCAN+rVV10 without spin, then relaxed each glass's atoms and volume at 0 K. Springs kept the hot anions from pairing. So fast a quench leaves more disorder than a real glass has, and the composition may really crystallise or unmix.", "cell": "Number 4 of 6. One cell's values scatter about the glass's.", "atoms_in_the_cell": {"N": 32, "O": 30, "Si": 39}, "structure": {"method": "A learned potential's quench, last relaxed in r²SCAN+rVV10 by our DFT code.", "cubic_cell_side_angstrom": 10.799, "positions_angstrom": {"N": [[10.37, 0.59, 10.19], [4.34, 10.12, 6.68], [2.77, 3.42, 7.84], [0.69, 6.91, 3.87], [4.61, 5.98, 4.16], [4.8, 4.42, 6.97], [9.46, 7.02, 2.11], [0.33, 4.75, 1.83], [9.76, 0.68, 4.02], [9.9, 10.01, 1.68], [1.41, 0.48, 2.62], [9.27, 2.96, 5.79], [5.42, 8.95, 4.28], [1.72, 9.83, 0.18], [7.28, 8.33, 2.0], [9.11, 10.08, 6.37], [3.09, 8.21, 4.9], [10.25, 2.12, 1.49], [5.21, 3.41, 9.84], [0.82, 7.21, 6.3], [4.4, 8.04, 2.21], [6.47, 10.63, 7.64], [0.48, 3.41, 9.76], [8.57, 3.7, 3.08], [0.88, 5.5, 8.45], [9.7, 5.58, 4.91], [6.23, 2.39, 1.39], [9.15, 8.62, 4.06], [7.7, 7.09, 10.32], [6.79, 5.47, 2.02], [0.75, 9.67, 4.87], [4.18, 5.38, 1.4]], "O": [[1.89, 1.72, 0.29], [1.82, 4.81, 5.67], [10.2, 8.42, 10.54], [5.7, 1.6, 5.34], [9.21, 4.26, 8.23], [4.34, 1.67, 3.1], [6.06, 10.59, 2.18], [9.87, 5.8, 10.35], [7.23, 4.79, 5.4], [7.81, 3.81, 0.29], [5.67, 3.75, 3.51], [1.06, 1.39, 5.41], [3.92, 9.7, 9.2], [8.5, 10.01, 9.06], [0.17, 3.14, 3.88], [7.46, 1.44, 9.99], [1.64, 8.26, 8.7], [1.85, 7.06, 1.58], [3.23, 0.06, 4.54], [9.09, 1.59, 8.09], [3.4, 7.61, 10.53], [7.09, 3.27, 7.44], [4.77, 1.73, 7.82], [9.85, 7.4, 8.29], [6.95, 5.92, 7.82], [5.9, 8.15, 8.43], [2.94, 4.77, 10.07], [5.3, 6.02, 9.88], [3.96, 0.46, 0.98], [3.52, 3.09, 5.06]], "Si": [[0.56, 6.3, 2.14], [5.35, 0.75, 6.7], [8.92, 8.77, 2.36], [4.06, 9.6, 5.13], [9.68, 7.01, 3.92], [5.12, 9.53, 8.1], [9.83, 9.96, 4.93], [1.86, 4.21, 9.02], [2.35, 0.4, 1.13], [8.69, 2.99, 7.39], [10.35, 4.73, 9.26], [2.65, 8.88, 9.85], [3.46, 7.01, 1.23], [10.25, 3.55, 2.47], [5.22, 5.25, 2.83], [8.63, 4.23, 4.75], [1.65, 0.25, 4.34], [6.47, 6.78, 9.12], [6.66, 2.72, 10.58], [4.46, 4.83, 10.59], [9.35, 7.25, 9.83], [7.3, 3.76, 1.92], [5.18, 1.11, 1.86], [0.68, 7.14, 7.98], [10.45, 0.67, 2.44], [10.77, 9.86, 0.16], [10.43, 2.02, 4.92], [5.8, 9.04, 2.59], [0.34, 2.07, 0.0], [1.43, 8.15, 5.0], [0.6, 5.81, 5.32], [8.85, 0.76, 9.47], [7.64, 6.78, 1.31], [8.04, 10.14, 7.5], [4.84, 2.57, 4.31], [3.18, 4.09, 6.28], [4.47, 3.23, 8.25], [4.34, 7.56, 3.93], [6.48, 4.7, 6.84]]}}, "density": {"method": "The volume that VASP's r²SCAN+rVV10 gave after the learned potential's quench.", "known_error": "It was 4% from the measured density (root mean square) in 45 oxide glasses and dense films.", "g_per_cm3": 2.67}, "thermal_conductivity": {"method": "Calculated by the harmonic theory of Allen and Feldman, in r²SCAN+rVV10 without spin, by our plane-wave PAW DFT code. That relaxed the cell's atoms again at its volume, to 0.003 eV/Å, and found its force constants by perturbation theory, at 500 eV and Γ. They were interpolated to 4×4×4 wavevectors, with the long-ranged forces of the Born charges. A mode's diffusivity sums its couplings to the others by the heat flux, and we gave that sum's delta function a Gaussian's standard deviation of 1.7 meV, which is four spacings of the lower half of the modes. The modes have Bose–Einstein statistics, and the structure is frozen at every temperature. Anharmonicity, the long free paths of sound waves, any electrons' heat and a film's interfaces are left out.", "known_error": "It usually reads low, and it failed its check on films. For about 55 bulk oxide glasses at room temperature, it gave a median 0.8 of the measured value, and 0.65 to 1.1 for eight in ten. About a quarter of those were measured as diffusivities, which we multiplied by our own heat capacities. For 19 oxide and nitride films the median was 0.8 too, but that range was 0.5 to 1.6, and it predicted the changes between one laboratory's films no better than assuming none. In–Zn and In–Ga–Zn oxides read 0.45 to 0.75, and no oxide of Hf or Zr could be checked. Other temperatures are nearly unchecked, and the cold values can be much lower still, as Si₃N₄'s was at 100 K.", "at_300_k_w_per_m_k": 1.17, "along_x_y_and_z_at_300_k_w_per_m_k": [1.16, 1.22, 1.12], "by_temperature_w_per_m_k": {"100 K": 0.474, "150 K": 0.725, "200 K": 0.914, "250 K": 1.06, "300 K": 1.17, "400 K": 1.32, "500 K": 1.41, "600 K": 1.47}}, "dielectric_response": {"method": "Perturbation theory in r²SCAN+rVV10 by our DFT code, on a shifted 2×2×2 mesh, with the ions' part from the harmonic modes at Γ. One soft mode can dominate that part in a cell.", "known_error": "These weren't themselves checked against measurements. In 356 oxide cells both constants were a median 2% above those of a method in VASP, whose static constant erred by about 25% against measured oxides. That one was 1.6 to 1.8 times too high for five of nine films with much La or Zr, and only 0.4 to 0.6 of the four highest measured constants, those of Nb₂O₅, SrTa₂O₆, LaLuO₃ and a bismuth borate.", "electronic_dielectric_constant": 3.08, "static_dielectric_constant": 6.13, "mean_born_charges_e": {"N": -2.18, "O": -1.86, "Si": 3.22}}, "run_times": ["r²SCAN+rVV10 relaxation, perturbation theory with a field and Allen–Feldman sums in our DFT code (101 atoms): 404 s on 16 vCPUs (AMD EPYC)."]}